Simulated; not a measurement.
{"formula": "Mn5Pt6Ga", "space_group": "Immm", "property": "orbital make-up of the electronic states", "method": {"name": "r²SCAN, with Löwdin's projections of the states", "program": "our DFT code", "known_error": "In our tests on 61 crystals, our DFT code and VASP agreed within 0.05 eV on a centre and 1 point on a share nine times in ten, but another choice of orbitals often changes a share by 10 to 60% of itself, and typically moves a centre by 0.1 eV, or by 0.3 for an early metal's d and 0.7 for a metal's p."}, "notes": ["Our DFT code projects the states on free atoms' orbitals, made orthogonal by Löwdin's method, and our own script averages over energy, so counts and shares are approximate.", "A shell's centre is the mean energy of the middle 80% of its filled states, over all its element's atoms, and its marks are the means around their 10% and 90% points. Its count includes its share of the bonds, so a formally empty shell has one too.", "Energies are from the Fermi level, and states are counted down to −12 eV, or −17 for Ga 4s and Ga 4p. A shell may have gaps between its marks, so its centre is a mean and needn't be a level. Weight in a distant band can pull a mark far out, and the centre too.", "Densities of states are of both spins, and are converged to about 5%, except beside narrow peaks and in dips. Those at the Fermi level are averaged over about 0.1 eV, so beside a steep edge they take in its tail.", "The rest of the states lies in shells that aren't named, such as most elements' outer s, or in no orbital, as between the atoms. Most metals' empty p shells aren't projected on, so their neighbours' counts and shares take in part of that weight.", "These states are calculated without spin–orbit coupling, which would split Pt 5d.", "The remaining notes are on the crystal's structure and ground state.", "A non-collinear magnetic order, of which none was calculated, may be lower.", "r²SCAN can give a metal moments that are too large, or that the real one lacks, and can choose the wrong order.", "r²SCAN's large moments on Mn made several metals' volumes over 5% too large in our tests."], "caution": "The crystal's structure or ground state is in some doubt; see the notes after the results.", "structure": {"cell": {"a": 4.036, "b": 7.218, "c": 12.134}, "sites": [["Mn", "2a", 0, 0, 0], ["Mn", "4i", 0, 0, 0.3255], ["Mn", "4j", 0.5, 0, 0.1627], ["Pt", "4h", 0, 0.2395, 0.5], ["Pt", "8l", 0, 0.2553, 0.1654], ["Ga", "2d", 0.5, 0, 0.5]], "relaxed_in": "r²SCAN", "starting_structure": "a calculated one from the Alexandria database"}, "values": {"filled_shells": {"Mn 3d": {"electrons_per_atom": 5.5, "centre_eV": -3.17, "lower_mark_eV": -5.3, "upper_mark_eV": -1.3}, "Pt 5d": {"electrons_per_atom": 9.1, "centre_eV": -3.68, "lower_mark_eV": -5.7, "upper_mark_eV": -1.5}, "Ga 4s": {"electrons_per_atom": 1.3, "centre_eV": -7.5, "lower_mark_eV": -9.9, "upper_mark_eV": -1.6}, "Ga 4p": {"electrons_per_atom": 2.5, "centre_eV": -4.55, "lower_mark_eV": -7.4, "upper_mark_eV": -0.8}}, "states_at_the_fermi_level_per_eV_per_atom": 0.28, "mean_states_per_eV_per_atom_in_ranges_from_the_fermi_level": {"−1.5 to 0 eV": 0.63, "−0.3 to 0 eV": 0.31, "0 to 0.3 eV": 0.26, "0 to 1.5 eV": 0.44}, "shares_at_the_fermi_level_percent": {"Mn 3d": 31, "Pt 5d": 26, "Ga 4p": 9, "Ga 4s": 2, "the rest": 31}, "states_at_the_fermi_level_per_eV_per_atom_of_its_element": {"Mn 3d": 0.21, "Pt 5d": 0.15, "Ga 4s": 0.061, "Ga 4p": 0.31}}, "ground_state": {"method": "r²SCAN", "program": "our DFT code", "energy_above_hull_meV_per_atom": 19, "magnetic_order": "ferrimagnetic", "kind_of_order_is_decided_in_this_method": false}, "notes_on_the_results": {"notes": ["Within 1.5 eV of the Fermi level the density of states, per eV and atom and averaged over about 0.1 eV, is highest (1.23) at −1.35 eV. Within 1.5 eV of the Fermi level it is lowest (0.26) at +0.15 eV.", "The remaining notes are on the crystal's structure and ground state.", "The magnetic order is undecided, since the lowest states are too close to rank with confidence."]}, "run_times": {"this_property": ["Our DFT code, r²SCAN single point with density of states (12 atoms, 9×9×9 k-mesh, 17×17×17 k-mesh for the density of states, spin-polarised): 4.2 min on 16 vCPUs (Intel Xeon)."]}}